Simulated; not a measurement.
{"formula": "CoNi2", "space_group": "I4_1/amd", "property": "Bader charges", "method": {"name": "r²SCAN, with Bader's analysis of the density", "program": "our DFT code", "known_error": "In our tests on over 100 crystals, our DFT code's and VASP's mean charges of an element differed by 0.01 e in the median, and by about 0.3 e at most, in perchlorates, where our DFT code's match a calculation with all the electrons."}, "notes": ["A Bader charge is not an oxidation state: in a salt it's usually smaller, and in an alloy it also counts how the atoms share the space.", "Our own script averages the atoms' charges, and gives any maximum of the density on a bond between two like atoms of a non-metal or metalloid to those atoms.", "Electrons between the atoms, as in an electride, count as an atom's unless the density has a maximum there.", "The remaining notes are on the crystal's structure and ground state.", "r²SCAN puts the magnetic metals Cr, Fe and Co too low in energy beside many of their compounds, so one that has been made can seem unstable, most of all where that element is among its competing phases.", "r²SCAN can give a metal moments that are too large, or that the real one lacks, and can choose the wrong order."], "structure": {"origin_choice": 2, "cell": {"a": 3.524, "c": 20.503}, "sites": [["Co", "8e", 0, 0.25, 0.29], ["Ni", "8e", 0, 0.25, 0.1246], ["Ni", "8e", 0, 0.25, 0.7914]], "relaxed_in": "r²SCAN", "starting_structure": "a calculated one from the Alexandria database"}, "values": {"mean_charges_e": {"Co": 0.18, "Ni": -0.09}, "mean_basin_volumes_Å3": {"Co": 10.3, "Ni": 10.7}}, "ground_state": {"method": "r²SCAN", "program": "our DFT code", "energy_above_hull_meV_per_atom": 13, "magnetic_order": "ferromagnetic"}, "notes_on_the_results": {"notes": ["The remaining notes are on the crystal's structure and ground state.", "Another structure of this formula, one from Alexandria in space group Immm, lies 8 meV per atom below the crystal."]}, "run_times": {"this_property": ["Our DFT code, r²SCAN single point with Bader charges (12 atoms, 675 k-points, spin-polarised): 42 s on 16 vCPUs (AMD EPYC)."]}}